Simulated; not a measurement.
{"formula": "Sc2MgRh", "space_group": "Immm", "property": "optical response and colour of a metal", "method": {"name": "r²SCAN", "program": "dft", "known_error": "In our tests on 21 metals, its reflectance near 633 nm missed the measured one by 4 percentage points in the median, but by 19 to 28 in copper, TiN and AuAl₂, and in an earlier test by 38 in VN."}, "notes": ["The spectrum is that of independent particles, without local fields or spin–orbit coupling. The free electrons' damping isn't calculated, but taken as 0.1 eV. The transitions between bands are smeared by 0.1 eV, and their lifetimes, which would smooth peaks and dips, are left out.", "A reflectance is a flat surface's at normal incidence, and the colour is that of its mirror reflection in daylight. They and ε are means over polarisations. The film is free-standing and has that mean ε, and the sunlight is AM1.5G. The sphere is far smaller than the wavelength, and a value for a range is a mean over photon energy. The dip is the lowest clear local minimum from 390 to 750 nm, and its place is only rough.", "The lowest plasmon is taken as the first energy at which ε₁ rises through zero with an ε₂ under 2, or under 5 if that zero is sharp. The strongest peak of energy loss can lie far higher. Over 8 eV ε₁ often grazes zero, so the plasmon can be many eV wide, and another zero could have counted. Its energy hasn't been tested against measurement."], "caution": "The crystal's structure or ground state is in some doubt; see the notes after the results.", "structure": {"cell": {"a": 3.672, "b": 5.015, "c": 8.635}, "sites": [["Sc", "4i", 0, 0, 0.2928], ["Mg", "2b", 0, 0.5, 0.5], ["Rh", "2d", 0.5, 0, 0.5]], "relaxed_in": "r²SCAN", "starting_structure": "a calculated one from the Alexandria database"}, "values": {"unscreened_plasma_energy_of_free_electrons_eV": 3.26, "least_unscreened_plasma_energy_over_polarisations_eV": 2.95, "polarisation_of_plasmon_and_onset": "along b", "lowest_plasmon_eV": 12.91, "interband_onset_eV": null, "reflectance_percent": {"450 nm": 45, "550 nm": 50, "633 nm": 52, "650 nm": 51}, "permittivity_at_633_nm": {"ε1": 0.98, "ε2": 23}, "dip_in_reflectance": {"wavelength_nm": 440, "reflectance_percent": 44}, "interband_ε2": {"0.5 eV": 46, "0.75 eV": 35, "1 eV": 29, "1.25 eV": 27, "1.5 eV": 21, "2 eV": 23, "3 eV": 14, "5 eV": 7.0}, "colour_CIELAB": {"L*": 76, "a*": 3, "b*": 5, "C*": 6}, "sunlight_absorbed_by_an_opaque_piece_percent": 45, "daylight_through_a_10_nm_film_percent": 28, "width_of_hyperbolic_range_eV": 0.0, "absorption_of_a_small_sphere_in_water_um2_per_um3": {"400 to 700 nm": 16, "700 to 1350 nm": 6.7}, "mean_interband_ε2_from_800_to_2500_nm": 31}, "ground_state": {"method": "r²SCAN", "program": "dft", "energy_above_hull_meV_per_atom": 88, "magnetic_order": "none"}, "notes_on_the_results": {"notes": ["The free electrons' plasma energy is 3.26 eV (3.4 along a, 3.5 along b and 2.9 along c). The plasmon is given for light polarised along b, where the crystal conducts best. That polarisation's ε₁ first rises through zero at 1.78 eV, but with an ε₂ of 7.8 that is too damped to count as a plasmon. The lowest zero that is sharp, or has little loss, is the plasmon at 12.91 eV.", "For light polarised along b, the ε₂ of the transitions between bands is already over 1 at 0.3 eV, the lowest energy that is looked at, so no onset is given. A clear window, in which it stays under 1 just above the plasmon, is looked for only where the plasmon lies under 5 eV.", "At 633 nm, by axis, ε is −3.1 + 30i along a, 2.2 + 9.4i along b and 3.9 + 30i along c. Depending on the polarisation, it reflects 62% along a, 37% along b and 58% along c, a contrast of 24 points by the unrounded values.", "The absorption of a small sphere of it in water has no strong, clear peak between 0.5 and 5 eV, but rises to 73 μm² per μm³ by 5 eV. The sphere's plasmon needs ε₁ near −3.5 and a small ε₂.", "From 1.88 eV to 3.75 eV, ε₁ is negative for one polarisation and positive for another, and that is the widest of several such stretches. But to count as hyperbolic it has to be larger in size than ε₂ in both, and no such range is 0.05 eV wide. Within that stretch it comes nearest at 2.64 eV, where ε is −6.9 + 13i along a, 4.5 + 7.5i along b and 1.9 + 16i along c.", "The remaining notes are on the crystal's structure and ground state.", "Another structure of this formula, one from Alexandria in space group P4/mmm, lies 78 meV per atom below the crystal."]}, "run_times": {"this_property": ["r²SCAN single point with independent-particle optics (4 atoms, 800 k-points, 400-point k-mesh for the optics, 64 bands, k·p interpolation between the k-points): 59 s on 4 vCPUs (Intel Xeon)."]}}